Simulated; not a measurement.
{"series": "on Si(100)-(2×1), with one H on each dimer atom: M(C₅H₅)₃ binds at Si–H and loses Cp as CpH", "what_changes": "the central atom M", "about": "These values are gathered from the members' own records, and the series may have further members that aren't given here. A pair of members is compared in the methods that have both. The methods disagree on it if two put it in opposite orders, each by more than any stated margin, and it's otherwise too close to tell if one is within that margin. Signs are counted likewise. A percentage is null where the mean size is within the margin. Agreement between methods doesn't show that they're right.", "quantities": [{"quantity": "the barrier from the lowest earlier minimum on the surface to the saddle, in eV", "methods_and_checks": ["Plane-wave PAW DFT on slabs in VASP 6.6.1, with no zero-point terms. A learned potential proposed the structures, r²SCAN+rVV10 converged them, and any other method is a single point on those. This sort of step hasn't been checked against measurements. Where 17 of our saddles' energies from the gas were set against experiments, mostly for small molecules on silicon and metals, r²SCAN+rVV10 was off by 0.38 eV on average (70% of their mean size), and too low in 16. On the same structures the error was 0.30 eV (55%) in rev-vdW-DF2, 0.28 eV (51%) in RPBE. These checks, and any counts of repeated searches, are from calculations in our DFT code, another code. On our DFT code's structures for 81 cases, VASP's barriers and energies differed from that code's by a mean 0.016 eV in r²SCAN+rVV10 (1.4% of their mean size), by 0.009 eV or less in HSE06-D3(BJ) and RPBE (under 1%), and by 0.031 eV in rev-vdW-DF2 (3%). In the 38 quickest of 64 cases that were repeated whole, r²SCAN+rVV10's values differed by a median 0.013 eV (1%). But three of those searches ended with another path or site, and had values up to fourfold, or 1.5 eV, apart. RPBE has no dispersion term, so can put a state that dispersion binds, as it does a large adsorbed molecule, far too high. The methods' agreement is therefore also counted without it. A value “on a cluster” is a hybrid's on the slab, corrected to the named method on a cluster that is cut from it, and so isn't independent of that hybrid's."], "members": [{"member": "La", "r²SCAN+rVV10": 1.06, "HSE06-D3(BJ)": 1.1, "rev-vdW-DF2": 0.99, "RPBE": 1.22, "ωB97M-V on a cluster": 1.49}, {"member": "Y", "r²SCAN+rVV10": 1.14, "HSE06-D3(BJ)": 1.13, "rev-vdW-DF2": 1.04, "RPBE": 1.39, "ωB97M-V on a cluster": 1.52}], "agreement": {"margin": 0.03, "all methods but RPBE and ωB97M-V on a cluster": {"on_each_member's_sign": {"agree": 2, "disagree": 0}, "on_each_pair's_order": {"agree": 0, "disagree": 0, "too_close_to_tell": 1}}, "all methods": {"on_each_member's_sign": {"agree": 2, "disagree": 0}, "on_each_pair's_order": {"agree": 0, "disagree": 0, "too_close_to_tell": 1}}, "HSE06-D3(BJ) against r²SCAN+rVV10": {"on_each_member's_sign": {"agree": 2, "disagree": 0}, "on_each_pair's_order": {"agree": 0, "disagree": 0, "too_close_to_tell": 1}, "mean_difference": 0.015, "mean_absolute_difference_as_percent_of_the_mean_size": 2.3, "mean_absolute_difference_in_changes_between_members_as_percent_of_their_mean_size": 62.5}, "rev-vdW-DF2 against r²SCAN+rVV10": {"on_each_member's_sign": {"agree": 2, "disagree": 0}, "on_each_pair's_order": {"agree": 1, "disagree": 0}, "mean_difference": -0.085, "mean_absolute_difference_as_percent_of_the_mean_size": 7.7, "mean_absolute_difference_in_changes_between_members_as_percent_of_their_mean_size": 37.5}, "RPBE against r²SCAN+rVV10": {"on_each_member's_sign": {"agree": 2, "disagree": 0}, "on_each_pair's_order": {"agree": 1, "disagree": 0}, "mean_difference": 0.205, "mean_absolute_difference_as_percent_of_the_mean_size": 18.6, "mean_absolute_difference_in_changes_between_members_as_percent_of_their_mean_size": 112.5}, "ωB97M-V on a cluster against r²SCAN+rVV10": {"on_each_member's_sign": {"agree": 2, "disagree": 0}, "on_each_pair's_order": {"agree": 0, "disagree": 0, "too_close_to_tell": 1}, "mean_difference": 0.405, "mean_absolute_difference_as_percent_of_the_mean_size": 36.8, "mean_absolute_difference_in_changes_between_members_as_percent_of_their_mean_size": 62.5}}}, {"quantity": "the largest rise on the whole way from the reactants to the products, any desorption included, in eV", "methods_and_checks": ["Plane-wave PAW DFT on slabs in VASP 6.6.1, with no zero-point terms. A learned potential proposed the structures, r²SCAN+rVV10 converged them, and any other method is a single point on those. This sort of step hasn't been checked against measurements. Where 17 of our saddles' energies from the gas were set against experiments, mostly for small molecules on silicon and metals, r²SCAN+rVV10 was off by 0.38 eV on average (70% of their mean size), and too low in 16. On the same structures the error was 0.30 eV (55%) in rev-vdW-DF2, 0.28 eV (51%) in RPBE. These checks, and any counts of repeated searches, are from calculations in our DFT code, another code. On our DFT code's structures for 81 cases, VASP's barriers and energies differed from that code's by a mean 0.016 eV in r²SCAN+rVV10 (1.4% of their mean size), by 0.009 eV or less in HSE06-D3(BJ) and RPBE (under 1%), and by 0.031 eV in rev-vdW-DF2 (3%). In the 38 quickest of 64 cases that were repeated whole, r²SCAN+rVV10's values differed by a median 0.013 eV (1%). But three of those searches ended with another path or site, and had values up to fourfold, or 1.5 eV, apart. RPBE has no dispersion term, so can put a state that dispersion binds, as it does a large adsorbed molecule, far too high. The methods' agreement is therefore also counted without it. A value “on a cluster” is a hybrid's on the slab, corrected to the named method on a cluster that is cut from it, and so isn't independent of that hybrid's."], "members": [{"member": "La", "r²SCAN+rVV10": 1.79, "HSE06-D3(BJ)": 1.69, "rev-vdW-DF2": 1.7, "RPBE": 1.7, "ωB97M-V on a cluster": 1.88}, {"member": "Y", "r²SCAN+rVV10": 1.51, "HSE06-D3(BJ)": 1.31, "rev-vdW-DF2": 1.38, "RPBE": 1.94, "ωB97M-V on a cluster": 1.52}], "agreement": {"margin": 0.03, "all methods but RPBE and ωB97M-V on a cluster": {"on_each_member's_sign": {"agree": 2, "disagree": 0}, "on_each_pair's_order": {"agree": 1, "disagree": 0}}, "all methods": {"on_each_member's_sign": {"agree": 2, "disagree": 0}, "on_each_pair's_order": {"agree": 0, "disagree": 1}}, "HSE06-D3(BJ) against r²SCAN+rVV10": {"on_each_member's_sign": {"agree": 2, "disagree": 0}, "on_each_pair's_order": {"agree": 1, "disagree": 0}, "mean_difference": -0.15, "mean_absolute_difference_as_percent_of_the_mean_size": 9.1, "mean_absolute_difference_in_changes_between_members_as_percent_of_their_mean_size": 35.7}, "rev-vdW-DF2 against r²SCAN+rVV10": {"on_each_member's_sign": {"agree": 2, "disagree": 0}, "on_each_pair's_order": {"agree": 1, "disagree": 0}, "mean_difference": -0.11, "mean_absolute_difference_as_percent_of_the_mean_size": 6.7, "mean_absolute_difference_in_changes_between_members_as_percent_of_their_mean_size": 14.3}, "RPBE against r²SCAN+rVV10": {"on_each_member's_sign": {"agree": 2, "disagree": 0}, "on_each_pair's_order": {"agree": 0, "disagree": 1}, "mean_difference": 0.17, "mean_absolute_difference_as_percent_of_the_mean_size": 15.8, "mean_absolute_difference_in_changes_between_members_as_percent_of_their_mean_size": 185.7}, "ωB97M-V on a cluster against r²SCAN+rVV10": {"on_each_member's_sign": {"agree": 2, "disagree": 0}, "on_each_pair's_order": {"agree": 1, "disagree": 0}, "mean_difference": 0.05, "mean_absolute_difference_as_percent_of_the_mean_size": 3.0, "mean_absolute_difference_in_changes_between_members_as_percent_of_their_mean_size": 28.6}}}, {"quantity": "the saddle's energy from the gas, in eV", "methods_and_checks": ["Plane-wave PAW DFT on slabs in VASP 6.6.1, with no zero-point terms. A learned potential proposed the structures, r²SCAN+rVV10 converged them, and any other method is a single point on those. This sort of step hasn't been checked against measurements. Where 17 of our saddles' energies from the gas were set against experiments, mostly for small molecules on silicon and metals, r²SCAN+rVV10 was off by 0.38 eV on average (70% of their mean size), and too low in 16. On the same structures the error was 0.30 eV (55%) in rev-vdW-DF2, 0.28 eV (51%) in RPBE. These checks, and any counts of repeated searches, are from calculations in our DFT code, another code. On our DFT code's structures for 81 cases, VASP's barriers and energies differed from that code's by a mean 0.016 eV in r²SCAN+rVV10 (1.4% of their mean size), by 0.009 eV or less in HSE06-D3(BJ) and RPBE (under 1%), and by 0.031 eV in rev-vdW-DF2 (3%). In the 38 quickest of 64 cases that were repeated whole, r²SCAN+rVV10's values differed by a median 0.013 eV (1%). But three of those searches ended with another path or site, and had values up to fourfold, or 1.5 eV, apart. RPBE has no dispersion term, so can put a state that dispersion binds, as it does a large adsorbed molecule, far too high. The methods' agreement is therefore also counted without it. A value “on a cluster” is a hybrid's on the slab, corrected to the named method on a cluster that is cut from it, and so isn't independent of that hybrid's."], "members": [{"member": "La", "r²SCAN+rVV10": 0.31, "HSE06-D3(BJ)": 0.16, "rev-vdW-DF2": 0.23, "RPBE": 1.7, "ωB97M-V on a cluster": 0.58}, {"member": "Y", "r²SCAN+rVV10": 0.49, "HSE06-D3(BJ)": 0.34, "rev-vdW-DF2": 0.38, "RPBE": 1.94, "ωB97M-V on a cluster": 0.75}], "agreement": {"margin": 0.03, "all methods but RPBE and ωB97M-V on a cluster": {"on_each_member's_sign": {"agree": 2, "disagree": 0}, "on_each_pair's_order": {"agree": 1, "disagree": 0}}, "all methods": {"on_each_member's_sign": {"agree": 2, "disagree": 0}, "on_each_pair's_order": {"agree": 1, "disagree": 0}}, "HSE06-D3(BJ) against r²SCAN+rVV10": {"on_each_member's_sign": {"agree": 2, "disagree": 0}, "on_each_pair's_order": {"agree": 1, "disagree": 0}, "mean_difference": -0.15, "mean_absolute_difference_as_percent_of_the_mean_size": 37.5, "mean_absolute_difference_in_changes_between_members_as_percent_of_their_mean_size": 0.0}, "rev-vdW-DF2 against r²SCAN+rVV10": {"on_each_member's_sign": {"agree": 2, "disagree": 0}, "on_each_pair's_order": {"agree": 1, "disagree": 0}, "mean_difference": -0.095, "mean_absolute_difference_as_percent_of_the_mean_size": 23.7, "mean_absolute_difference_in_changes_between_members_as_percent_of_their_mean_size": 16.7}, "RPBE against r²SCAN+rVV10": {"on_each_member's_sign": {"agree": 2, "disagree": 0}, "on_each_pair's_order": {"agree": 1, "disagree": 0}, "mean_difference": 1.42, "mean_absolute_difference_as_percent_of_the_mean_size": 355.0, "mean_absolute_difference_in_changes_between_members_as_percent_of_their_mean_size": 33.3}, "ωB97M-V on a cluster against r²SCAN+rVV10": {"on_each_member's_sign": {"agree": 2, "disagree": 0}, "on_each_pair's_order": {"agree": 1, "disagree": 0}, "mean_difference": 0.265, "mean_absolute_difference_as_percent_of_the_mean_size": 66.2, "mean_absolute_difference_in_changes_between_members_as_percent_of_their_mean_size": 5.6}}}, {"quantity": "the adsorption energy, in eV", "methods_and_checks": ["Plane-wave PAW DFT on slabs in VASP 6.6.1, with no zero-point terms. A learned potential proposed the structures, r²SCAN+rVV10 converged them, and any other method is a single point on those. This sort of step hasn't been checked against measurements. Where 17 of our saddles' energies from the gas were set against experiments, mostly for small molecules on silicon and metals, r²SCAN+rVV10 was off by 0.38 eV on average (70% of their mean size), and too low in 16. On the same structures the error was 0.30 eV (55%) in rev-vdW-DF2, 0.28 eV (51%) in RPBE. These checks, and any counts of repeated searches, are from calculations in our DFT code, another code. On our DFT code's structures for 81 cases, VASP's barriers and energies differed from that code's by a mean 0.016 eV in r²SCAN+rVV10 (1.4% of their mean size), by 0.009 eV or less in HSE06-D3(BJ) and RPBE (under 1%), and by 0.031 eV in rev-vdW-DF2 (3%). In the 38 quickest of 64 cases that were repeated whole, r²SCAN+rVV10's values differed by a median 0.013 eV (1%). But three of those searches ended with another path or site, and had values up to fourfold, or 1.5 eV, apart. RPBE has no dispersion term, so can put a state that dispersion binds, as it does a large adsorbed molecule, far too high. The methods' agreement is therefore also counted without it. A value “on a cluster” is a hybrid's on the slab, corrected to the named method on a cluster that is cut from it, and so isn't independent of that hybrid's."], "members": [{"member": "La", "r²SCAN+rVV10": -0.75, "HSE06-D3(BJ)": -0.94, "rev-vdW-DF2": -0.77, "RPBE": 0.48, "ωB97M-V on a cluster": -0.9}, {"member": "Y", "r²SCAN+rVV10": -0.65, "HSE06-D3(BJ)": -0.8, "rev-vdW-DF2": -0.66, "RPBE": 0.55, "ωB97M-V on a cluster": -0.77}], "agreement": {"margin": 0.03, "all methods but RPBE and ωB97M-V on a cluster": {"on_each_member's_sign": {"agree": 2, "disagree": 0}, "on_each_pair's_order": {"agree": 1, "disagree": 0}}, "all methods": {"on_each_member's_sign": {"agree": 0, "disagree": 2}, "on_each_pair's_order": {"agree": 1, "disagree": 0}}, "HSE06-D3(BJ) against r²SCAN+rVV10": {"on_each_member's_sign": {"agree": 2, "disagree": 0}, "on_each_pair's_order": {"agree": 1, "disagree": 0}, "mean_difference": -0.17, "mean_absolute_difference_as_percent_of_the_mean_size": 24.3, "mean_absolute_difference_in_changes_between_members_as_percent_of_their_mean_size": 40.0}, "rev-vdW-DF2 against r²SCAN+rVV10": {"on_each_member's_sign": {"agree": 2, "disagree": 0}, "on_each_pair's_order": {"agree": 1, "disagree": 0}, "mean_difference": -0.015, "mean_absolute_difference_as_percent_of_the_mean_size": 2.1, "mean_absolute_difference_in_changes_between_members_as_percent_of_their_mean_size": 10.0}, "RPBE against r²SCAN+rVV10": {"on_each_member's_sign": {"agree": 0, "disagree": 2}, "on_each_pair's_order": {"agree": 1, "disagree": 0}, "mean_difference": 1.22, "mean_absolute_difference_as_percent_of_the_mean_size": 173.6, "mean_absolute_difference_in_changes_between_members_as_percent_of_their_mean_size": 30.0}, "ωB97M-V on a cluster against r²SCAN+rVV10": {"on_each_member's_sign": {"agree": 2, "disagree": 0}, "on_each_pair's_order": {"agree": 1, "disagree": 0}, "mean_difference": -0.135, "mean_absolute_difference_as_percent_of_the_mean_size": 19.3, "mean_absolute_difference_in_changes_between_members_as_percent_of_their_mean_size": 30.0}}}, {"quantity": "the reaction energy, in eV", "methods_and_checks": ["Plane-wave PAW DFT on slabs in VASP 6.6.1, with no zero-point terms. A learned potential proposed the structures, r²SCAN+rVV10 converged them, and any other method is a single point on those. This sort of step hasn't been checked against measurements. Where 17 of our saddles' energies from the gas were set against experiments, mostly for small molecules on silicon and metals, r²SCAN+rVV10 was off by 0.38 eV on average (70% of their mean size), and too low in 16. On the same structures the error was 0.30 eV (55%) in rev-vdW-DF2, 0.28 eV (51%) in RPBE. These checks, and any counts of repeated searches, are from calculations in our DFT code, another code. On our DFT code's structures for 81 cases, VASP's barriers and energies differed from that code's by a mean 0.016 eV in r²SCAN+rVV10 (1.4% of their mean size), by 0.009 eV or less in HSE06-D3(BJ) and RPBE (under 1%), and by 0.031 eV in rev-vdW-DF2 (3%). In the 38 quickest of 64 cases that were repeated whole, r²SCAN+rVV10's values differed by a median 0.013 eV (1%). But three of those searches ended with another path or site, and had values up to fourfold, or 1.5 eV, apart. RPBE has no dispersion term, so can put a state that dispersion binds, as it does a large adsorbed molecule, far too high. The methods' agreement is therefore also counted without it. A value “on a cluster” is a hybrid's on the slab, corrected to the named method on a cluster that is cut from it, and so isn't independent of that hybrid's."], "members": [{"member": "La", "note": "In RPBE another of its products lies lower.", "r²SCAN+rVV10": 0.79, "HSE06-D3(BJ)": 0.45, "rev-vdW-DF2": 0.67, "RPBE": 1.32}, {"member": "Y", "note": "In RPBE another of its products lies lower.", "r²SCAN+rVV10": 0.61, "HSE06-D3(BJ)": 0.29, "rev-vdW-DF2": 0.46, "RPBE": 1.13}], "agreement": {"margin": 0.03, "all methods but RPBE": {"on_each_member's_sign": {"agree": 2, "disagree": 0}, "on_each_pair's_order": {"agree": 1, "disagree": 0}}, "all methods": {"on_each_member's_sign": {"agree": 2, "disagree": 0}, "on_each_pair's_order": {"agree": 1, "disagree": 0}}, "HSE06-D3(BJ) against r²SCAN+rVV10": {"on_each_member's_sign": {"agree": 2, "disagree": 0}, "on_each_pair's_order": {"agree": 1, "disagree": 0}, "mean_difference": -0.33, "mean_absolute_difference_as_percent_of_the_mean_size": 47.1, "mean_absolute_difference_in_changes_between_members_as_percent_of_their_mean_size": 11.1}, "rev-vdW-DF2 against r²SCAN+rVV10": {"on_each_member's_sign": {"agree": 2, "disagree": 0}, "on_each_pair's_order": {"agree": 1, "disagree": 0}, "mean_difference": -0.135, "mean_absolute_difference_as_percent_of_the_mean_size": 19.3, "mean_absolute_difference_in_changes_between_members_as_percent_of_their_mean_size": 16.7}, "RPBE against r²SCAN+rVV10": {"on_each_member's_sign": {"agree": 2, "disagree": 0}, "on_each_pair's_order": {"agree": 1, "disagree": 0}, "mean_difference": 0.525, "mean_absolute_difference_as_percent_of_the_mean_size": 75.0, "mean_absolute_difference_in_changes_between_members_as_percent_of_their_mean_size": 5.6}}}]}